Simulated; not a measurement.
{"formula": "CaAuGa", "space_group": "Imm2", "property": "Mössbauer parameters", "of": {"nucleus": "197Au"}, "method": {"name": "r²SCAN", "program": "dft", "known_error": "Those of linear gold(I) were 11 to 38% too small, and those of square-planar gold(III) up to 1.9 mm/s off, most of all where the measured one is near zero."}, "notes": ["Spin–orbit coupling is left out, which can move the gradients at and beside Au. In our tests it moved some heavy elements' by next to nothing, and Bi's in Bi₂Se₃ by over half.", "The line was fitted to shifts from −1.47 to +2.45 mm/s, so one outside that range may be further off."], "structure": {"cell": {"a": 4.523, "b": 7.376, "c": 7.679}, "sites": [["Ca", "2a", 0, 0, 0], ["Ca", "2b", 0, 0.5, 0.0925], ["Au", "4d", 0, 0.2123, 0.3841], ["Ga", "4d", 0, 0.3162, 0.7132]], "relaxed_in": "r²SCAN", "starting_structure": "a guess, made by putting other elements into another crystal's structure, and relaxing or resizing it with learned potentials"}, "values": {"sites": {"Au": {"isomer_shift_mm_per_s": null, "quadrupole_splitting_mm_per_s": 3.11, "Vzz_1e21_V_per_m2": 29.1, "asymmetry": 0.23, "Vzz_axis": "at 89° to its shortest bond (to Ga)"}}}, "ground_state": {"method": "r²SCAN", "program": "dft", "energy_above_hull_meV_per_atom": 0, "magnetic_order": "none"}, "notes_on_the_results": {"notes": ["The parameters are for atoms at rest. Velocities are for the γ ray of 77.3 keV. The splitting has the sign of eQVzz, for the ground level's tabulated quadrupole moment Q of +547 mb (Stone, IAEA, INDC(NDS)-0833, 2021).", "At Au the isomer shift comes out as +4.82 mm/s.", "By Löwdin's projections in the DFT code, Au's d orbitals hold 9.62 electrons, and dxy + dx²−y² − (dxz + dyz)/2 − dz² is −0.07, with z along the axis of Vzz. These counts move charge from anions to cations, so they compare only between sites with like neighbours, and to about 0.03 electron. A positive imbalance makes Vzz more positive, but uneven p orbitals, which aren't counted, often outweigh it.", "The isomer shift is against a source in Pt, from the density at the nucleus by a straight line that is fitted to the measured shifts of 12 sites. It misses those by nearly a fifth of their range, so the shift isn't given as a value."]}, "run_times": {"this_property": ["r²SCAN single point with electric field gradients (6 atoms, 3,072 k-points): 68 s on 4 vCPUs (Intel Xeon).", "r²SCAN single point with electric field gradients on a coarser k-mesh as a check (6 atoms, 1,440 k-points): 50 s on 4 vCPUs (Intel Xeon).", "r²SCAN single point (6 atoms, 768 k-points): 33 s on 4 vCPUs (AMD EPYC).", "Together these used 10 vCPU-minutes."]}}